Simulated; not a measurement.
{"formula": "NiCu7", "space_group": "Fm-3m", "property": "vacancy", "of": {"defect": "Cu vacancy", "site": ["Cu", "4b", 0.5, 0.5, 0.5], "charge": 0}, "method": {"name": "r²SCAN supercell, relaxed in a fixed cell", "program": "dft", "known_error": "In 25 pure metals the vacancy's energy was 0.3 eV from the measured one on average and up to 1.1 eV off; no alloy or metallic compound was checked, and of magnetic compounds only two oxides, whose O vacancies were 0.3 and 0.9 eV too high."}, "notes": ["It is in a supercell of 64 atoms that repeats every 10.1 Å.", "An element's sites are numbered in the order in which the structure lists them."], "caution": "Some of these results are doubtful; see the notes after them.", "values": {"formation_energy_with_its_atom_put_in_its_element_eV": 1.16, "the_same_with_no_atom_moved_eV": 1.19, "element_as": "fcc Cu (space group Fm-3m)", "change_of_net_moment_muB": 0.0}, "structure": {"cell": {"a": 7.119}, "sites": [["Ni", "4a", 0, 0, 0], ["Cu", "4b", 0.5, 0.5, 0.5], ["Cu", "24d", 0, 0.25, 0.25]], "relaxed_in": "r²SCAN", "starting_structure": "a calculated one from the Alexandria database"}, "ground_state": {"method": "r²SCAN", "program": "dft", "energy_above_hull_meV_per_atom": 6, "magnetic_order": "none"}, "notes_on_the_results": {"notes": ["Of the sites that DFT relaxed, the cheapest is Cu1.", "Relaxing moves the nearest atoms: 12 Cu by 0.03 Å inwards on average.", "A learned potential (PET-OMat) gave DFT its first guesses, and found no other low minimum by pushing the atoms around this vacancy. Also relaxed: Cu2, 0.17 eV higher (its largest move is Cu's 0.04 Å). That comparison is only on the relaxation's coarser k-points.", "The crystal lies above a mixture that has elemental Cu, so Cu's chemical potential in it may be above the element's, which would raise the energy by as much."]}, "run_times": {"this_property": ["The learned potential PET-OMat, relaxations of a supercell with a vacancy (63 atoms, 2 defect positions): 22 s on 16 vCPUs (AMD EPYC).", "r²SCAN relaxation in a fixed cell, 2 runs (63 atoms, 3×3×3 k-mesh, 4 steps): 27 to 30 s each on 16 vCPUs (AMD EPYC).", "r²SCAN relaxation in a fixed cell (64 atoms, 3×3×3 k-mesh, 4 steps): 2.0 min on 4 vCPUs (AMD EPYC).", "r²SCAN single point, 8 runs: from 4 s (8 atoms, 6×6×6 k-mesh) to 3.0 min (63 atoms, 6×6×6 k-mesh) on 4 vCPUs, summing to 12 min.", "r²SCAN single point (63 atoms, 3×3×3 k-mesh): 28 s on 16 vCPUs (Intel Xeon).", "Together these used 86 vCPU-minutes.", "Its runs, timed or not, include those on the perfect crystal, but not any shared ones behind its element's energy."]}}